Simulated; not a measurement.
{"formula": "Cu2PtGa", "space_group": "P4/mmm", "property": "Bader charges", "method": {"name": "r²SCAN, with Bader's analysis of the density", "program": "our DFT code", "known_error": "In our tests on over 100 crystals, our DFT code's and VASP's mean charges of an element differed by 0.01 e in the median, and by about 0.3 e at most, in perchlorates, where our DFT code's match a calculation with all the electrons."}, "notes": ["A Bader charge is not an oxidation state: in a salt it's usually smaller, and in an alloy it also counts how the atoms share the space.", "Our own script averages the atoms' charges, and gives any maximum of the density on a bond between two like atoms of a non-metal or metalloid to those atoms.", "Electrons between the atoms, as in an electride, count as an atom's unless the density has a maximum there.", "The values leave out spin–orbit coupling."], "values": {"mean_charges_e": {"Cu": 0.15, "Pt": -0.91, "Ga": 0.61}, "mean_basin_volumes_Å3": {"Cu": 11.2, "Pt": 18.6, "Ga": 11.6}}, "structure": {"cell": {"a": 3.701, "c": 3.836}, "sites": [["Cu", "2e", 0, 0.5, 0.5], ["Pt", "1a", 0, 0, 0], ["Ga", "1c", 0.5, 0.5, 0]], "relaxed_in": "r²SCAN", "starting_structure": "a calculated one from the Alexandria database"}, "ground_state": {"method": "r²SCAN", "program": "our DFT code", "energy_above_hull_meV_per_atom": 19, "magnetic_order": "none"}, "run_times": {"this_property": ["Our DFT code, r²SCAN single point with Bader charges (4 atoms, 3,888 k-points): 20 s on 4 vCPUs (AMD EPYC)."]}}